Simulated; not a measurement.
{"formula": "TiVCu4Zn2", "space_group": "P4/mmm", "property": "electric field gradients and quadrupole couplings", "method": {"name": "r²SCAN", "program": "dft", "known_error": "In our tests on 74 crystals, none a known magnet or with a U, 83 quadrupole couplings lay typically 10% from the measured ones, but small ones can be far off, and in four salts with nearly degenerate d orbitals Fe's Mössbauer splittings were mostly 1.6 to 3 times too large."}, "notes": ["The gradients are for atoms at rest. Vzz is the tensor's principal value of largest size. A coupling is the size of eQVzz/h, for the isotope's tabulated quadrupole moment Q (Stone, IAEA, INDC(NDS)-0833, 2021). A site's number counts its element's sites in the structure's order.", "The remaining notes are on the crystal's structure and ground state.", "r²SCAN can give a metal moments that are too large, or that the real one lacks, and can choose the wrong order."], "caution": "Some of these results are doubtful; see the notes after them.", "structure": {"cell": {"a": 4.179, "c": 5.89}, "sites": [["Ti", "1a", 0, 0, 0], ["V", "1d", 0.5, 0.5, 0.5], ["Cu", "4i", 0, 0.5, 0.253], ["Zn", "1b", 0, 0, 0.5], ["Zn", "1c", 0.5, 0.5, 0]], "relaxed_in": "r²SCAN", "starting_structure": "a calculated one from the Open Quantum Materials Database"}, "values": {"sites": {"Ti": {"Vzz_1e21_V_per_m2": -0.5, "asymmetry": 0.15, "isotope": "49Ti", "quadrupole_coupling_size_MHz": 3.0, "highest_NQR_line_MHz": 0.641}, "V": {"Vzz_1e21_V_per_m2": 1.42, "asymmetry": 0.54, "isotope": "51V", "quadrupole_coupling_size_MHz": 1.78, "highest_NQR_line_MHz": 0.37}, "Cu": {"Vzz_1e21_V_per_m2": 1.16, "asymmetry": 0.45, "Vzz_axis": "at right angles to c", "isotope": "63Cu", "quadrupole_coupling_size_MHz": 6.18, "highest_NQR_line_MHz": 3.19}, "Zn1": {"Vzz_1e21_V_per_m2": 0.61, "asymmetry": 0.73, "isotope": "67Zn", "quadrupole_coupling_size_MHz": 1.79, "highest_NQR_line_MHz": 0.495}, "Zn2": {"Vzz_1e21_V_per_m2": 0.45, "asymmetry": 0.8, "isotope": "67Zn", "quadrupole_coupling_size_MHz": 1.32, "highest_NQR_line_MHz": 0.36}}}, "ground_state": {"method": "r²SCAN", "program": "dft", "energy_above_hull_meV_per_atom": 54, "magnetic_order": "antiferromagnetic"}, "notes_on_the_results": {"notes": ["By Löwdin's projections, Cu's d orbitals hold 9.71 electrons, and dxy + dx²−y² − (dxz + dyz)/2 − dz² is +0.01, with z along the axis of Vzz. These counts move charge from anions to cations, so they compare only between sites with like neighbours, and to about 0.03 electron. A positive imbalance makes Vzz more positive, but uneven p orbitals, which aren't counted, often outweigh it.", "At Ti, V, Zn1 and Zn2, a coarser mesh of k-points may change the gradient by up to a quarter, or by 0.04 × 10²¹ V/m² where it is small.", "The gradients are those of the magnetic state, whose order, uneven filling of the orbitals or slight distortion can give a site a gradient or an asymmetry that the structure's symmetry forbids. Where it makes a site's atoms differ, the largest is given. Vzz runs from −0.59 to +1.16 at Cu. An NQR line leaves out the hyperfine field of that order, which would split it."]}, "run_times": {"this_property": ["r²SCAN single point with electric field gradients, 2 runs (16 atoms, spin-polarised): 39 s (432 k-points) and 95 s (960 k-points) on 16 vCPUs (AMD EPYC).", "r²SCAN single point (16 atoms, 432 k-points, spin-polarised): 59 s on 16 vCPUs (AMD EPYC).", "Together these used 51 vCPU-minutes."]}}